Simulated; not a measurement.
{"formula": "Cs2Cu3IrF12", "space_group": "R-3m", "property": "refractive index and optical absorption", "method": {"name": "r²SCAN by independent particles, moved to HSE06's gap, without excitons, local fields, phonons or spin–orbit coupling", "program": "dft", "known_error": "We have no test on magnets, and in our tests on 54 other crystals with direct gaps over 1.2 eV, it missed the refractive index measured below the gap by 3% on average."}, "notes": ["Spin–orbit coupling, which is left out, may change the gap and this spectrum.", "The onsets share the error of HSE06's gap. In our tests on 44 magnetic insulators of 3d metals, HSE06 missed the measured gap, mostly an edge of absorption, by 0.7 eV on average, and was usually too wide.", "Coordinates of k are in the reciprocal axes of the conventional cell.", "The remaining notes are on the crystal's structure and ground state.", "With spin–orbit coupling a gap in r²SCAN is usually too narrow, so it needn't be nearer the real one than the gap without.", "The magnetic orders were compared without spin–orbit coupling, which is strong on Ir, and can change which is lowest.", "r²SCAN can choose the wrong magnetic order, or give one to a crystal that really has none."], "caution": "Some of these results are doubtful; see the notes after them.", "structure": {"cell": {"a": 7.08, "c": 20.05}, "sites": [["Cs", "6c", 0, 0, 0.3897], ["Cu", "9d", 0.5, 0, 0.5], ["Ir", "3a", 0, 0, 0], ["F", "18h", 0.1299, 0.8701, 0.1843], ["F", "18h", 0.1335, 0.8665, 0.9471]], "relaxed_in": "r²SCAN", "starting_structure": "a guess, made by putting other elements into another crystal's structure, and relaxing or resizing it with learned potentials"}, "values": {"refractive_index_at_long_wavelengths": 1.64, "electronic_permittivity": 2.68, "refractive_index_at_589_nm": 1.76, "refractive_index_at_589_nm_by_polarisation": {"across c": 1.73, "along c": 1.82}, "birefringence_at_long_wavelengths": 0.06, "birefringence_at_589_nm": 0.195, "abbe_number": null, "onset_of_direct_absorption_at_1_per_μm_eV": 2.2, "onset_above_band_gap_eV": 0.08, "onset_of_direct_absorption_at_10_per_μm_eV": 2.71, "direct_absorption_at_589_nm_per_μm": 0, "efficiency_of_an_ideal_solar_cell_0.5_μm_thick_by_direct_absorption_percent": 11.5}, "ground_state": {"method": "r²SCAN", "program": "dft", "energy_above_hull_meV_per_atom": 0, "magnetic_order": "ferrimagnetic", "kind_of_order_is_decided_in_this_method": false}, "notes_on_the_results": {"notes": ["Every transition is moved up by 1.65 eV, which makes the least direct gap 2.20 eV, as in HSE06. The band gap in HSE06 is 2.12 eV, and without phonons nothing is absorbed between the two.", "The transition across r²SCAN's least direct gap, at the zone-boundary point k = (0, 0.5, 1), is forbidden or nearly so: its Kane energy 2|p|²/m is under 0.01 eV. No transition at that point up to 3.0 eV higher has a mean Kane energy of 1 eV.", "Some polarisation reaches 1 per μm at 2.20 eV, but from 2.38 to 2.61 eV none does, and only at 2.65 eV do they all. In between, the strongest absorption falls back to 0.00 per μm, at 2.46 eV.", "Up to 9 eV, the mean ε₂, smoothed by 0.1 eV, has 5 peaks, of which the lowest in energy and the most prominent are 1.5 at 2.8 eV, 0.91 at 4.5 eV, 0.75 at 5.1 eV and 1.5 at 6.4 eV.", "The mean index rises by 0.1269 from 656 to 486 nm, for an Abbe number of 6.0, which doesn't count, since the crystal absorbs at or near those wavelengths.", "Sunlight (AM1.5G) offers 12.1 mA/cm² above the band gap of 2.12 eV, of which a film 500 nm thick on a mirror, with no reflection at its front, absorbs 6.9 by direct transitions. With only the radiative loss of a perfect absorber with that gap, a film's efficiency would be 11.5%. That is as uncertain as the absorption near the edge.", "The shift exceeds the gap that it corrects, so the strength of the absorption near the edge is uncertain. Where that absorption is strong, the index is uncertain too, even at long wavelengths. In a magnet one shift for all transitions is crude, and those within an ion's own shell, which colour many such crystals, are missing. Its magnetic order, with its orbitals, has less symmetry than the given structure, and so adds to any difference between polarisations. Domains, or warmth, would average that part out. If p, d or f levels of Ir form a band edge, spin–orbit coupling mixes them, which can brighten a weak or forbidden transition, though not one that parity forbids, and can shrink the spread between polarisations.", "The order of its spins splits polarisations that the given structure makes alike, so the spread of the onsets is unsure, and the birefringence may owe something to that order.", "A weaker band lies below the main absorption, and the onset at 1 per μm may be either's.", "The remaining notes are on the crystal's structure and ground state.", "The magnetic order is undecided, since the states that were compared may fill their orbitals differently.", "In its magnetic order, a distortion strains the crystal by up to 0.8% and shifts atoms by up to 0.06 Å, which is averaged out in the structure that is given.", "Without a U, the gap in r²SCAN of a compound with moments on an open d shell can be several times too narrow."]}, "run_times": {"this_property": ["HSE06 single point with band energies (18 atoms, 3×3×3 k-mesh, bands at 6 k-points, spin-polarised): 1.8 min on 16 vCPUs (Intel Xeon).", "r²SCAN single point with independent-particle optics (18 atoms, 200 k-points, 154 bands, k·p interpolation between the k-points, spin-polarised): 1.9 min on 16 vCPUs (Intel Xeon).", "r²SCAN single point with independent-particle optics (18 atoms, 200 k-points, 1 k-point for the optics, 30 empty bands, spin-polarised): 2.4 min on 16 vCPUs (Intel Xeon).", "Together these used 98 vCPU-minutes."]}}